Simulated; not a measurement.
{"series": "HfO2 with 2n Eu on cation sites and n anion vacancies, in a cell of 32 formula units, stress-free", "what_changes": "the number n", "about": "These values are gathered from the members' own records, and the series may have further members that aren't given here. A pair of members is compared in the methods that have both. The methods disagree on it if two put it in opposite orders, each by more than any stated margin, and it's otherwise too close to tell if one is within that margin. Signs are counted likewise. A percentage is null where the mean size is within the margin. Agreement between methods doesn't show that they're right.", "quantities": [{"quantity": "the monoclinic (P2₁/c) phase's energy over the polar phase's, in meV per formula unit"}, {"quantity": "the tetragonal (P4₂/nmc) phase's energy over the polar phase's, in meV per formula unit"}, {"quantity": "the polar phase's gap, in eV", "methods_and_checks": ["DFT, from structures that the learned potential PET-MAD proposed. Each semilocal functional has its own relaxations, and any other method is a single point on those of r²SCAN+rVV10. The gap counts a defect's level. The nearest checks against measurements follow. The HSE06 gap, against a film of Hf0.5Zr0.5O2: 6% too high on 1 value (mark 10%). This met our marks."], "agreement": {"margin": 0.03, "all methods": {"on_each_pair's_order": {"agree": 6, "disagree": 0}}, "r²SCAN against r²SCAN+rVV10": {"on_each_pair's_order": {"agree": 6, "disagree": 0}, "mean_difference": 0.0425, "mean_absolute_difference_as_percent_of_the_mean_size": 1.0}, "PBEsol against r²SCAN+rVV10": {"on_each_pair's_order": {"agree": 6, "disagree": 0}, "mean_difference": -0.498, "mean_absolute_difference_as_percent_of_the_mean_size": 11.4}, "LDA against r²SCAN+rVV10": {"on_each_pair's_order": {"agree": 6, "disagree": 0}, "mean_difference": -0.512, "mean_absolute_difference_as_percent_of_the_mean_size": 11.7}, "HSE06 against r²SCAN+rVV10": {"on_each_pair's_order": {"agree": 6, "disagree": 0}, "mean_difference": 1.12, "mean_absolute_difference_as_percent_of_the_mean_size": 25.6}}}, {"quantity": "the barrier to uniform reversal by the tetragonal structure, in meV per formula unit"}, {"quantity": "the barrier to uniform reversal across the cation planes, in meV per formula unit"}, {"quantity": "the barrier on the lowest free path found, in meV per formula unit"}, {"quantity": "the polarisation that reverses by the tetragonal structure, in μC/cm²", "methods_and_checks": ["DFT, from structures that the learned potential PET-MAD proposed. Each semilocal functional has its own relaxations, and any other method is a single point on those of r²SCAN+rVV10. The nearest checks against measurements follow, for r²SCAN+rVV10. The polarisation by the tetragonal route, against spontaneous ones inferred from Y-doped HfO2 films: 12% off on 3 values (mark 20%). This met our marks. That polarisation, against √3 times the remanent one of (111) HfO2 films with Ce, Y or Zr: 2.1 times as large on 5 values (mark 20%); the changes are 46% off; 2 of 2 go the right way. This missed our marks. A remanent value counts only the part of a film that is polar and switches."], "agreement": {"margin": 0.3, "all methods": {"on_each_pair's_order": {"agree": 1, "disagree": 0}}, "r²SCAN against r²SCAN+rVV10": {"on_each_pair's_order": {"agree": 1, "disagree": 0}, "mean_difference": -1.8, "mean_absolute_difference_as_percent_of_the_mean_size": 3.5}, "PBEsol against r²SCAN+rVV10": {"on_each_pair's_order": {"agree": 1, "disagree": 0}, "mean_difference": 0.4, "mean_absolute_difference_as_percent_of_the_mean_size": 0.8}, "LDA against r²SCAN+rVV10": {"on_each_pair's_order": {"agree": 1, "disagree": 0}, "mean_difference": 2.7, "mean_absolute_difference_as_percent_of_the_mean_size": 5.2}}}, {"quantity": "the polarisation that reverses across the cation planes, in μC/cm²", "methods_and_checks": ["DFT, from structures that the learned potential PET-MAD proposed. Each semilocal functional has its own relaxations, and any other method is a single point on those of r²SCAN+rVV10. The nearest checks against measurements follow, for r²SCAN+rVV10. The polarisation by the tetragonal route, against spontaneous ones inferred from Y-doped HfO2 films: 12% off on 3 values (mark 20%). This met our marks. That polarisation, against √3 times the remanent one of (111) HfO2 films with Ce, Y or Zr: 2.1 times as large on 5 values (mark 20%); the changes are 46% off; 2 of 2 go the right way. This missed our marks. A remanent value counts only the part of a film that is polar and switches."], "agreement": {"margin": 0.3, "all methods": {"on_each_pair's_order": {"agree": 3, "disagree": 0}}, "r²SCAN against r²SCAN+rVV10": {"on_each_pair's_order": {"agree": 3, "disagree": 0}, "mean_difference": 1.03, "mean_absolute_difference_as_percent_of_the_mean_size": 1.5}, "PBEsol against r²SCAN+rVV10": {"on_each_pair's_order": {"agree": 3, "disagree": 0}, "mean_difference": -0.133, "mean_absolute_difference_as_percent_of_the_mean_size": 0.3}, "LDA against r²SCAN+rVV10": {"on_each_pair's_order": {"agree": 3, "disagree": 0}, "mean_difference": -0.0333, "mean_absolute_difference_as_percent_of_the_mean_size": 0.9}}}]}